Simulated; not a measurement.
{"formula": "Yb2CdSb2", "space_group": "Cmc2_1", "property": "electric field gradients and quadrupole couplings", "method": {"name": "r²SCAN+rVV10", "program": "dft", "known_error": "In our tests on 74 crystals, 83 quadrupole couplings of various elements lay typically 10% from the measured ones, and within 25% four times in five, though small ones can be far off."}, "notes": ["The gradients are for atoms at rest. Vzz is the tensor's principal value of largest size. A coupling is the size of eQVzz/h, for the isotope's tabulated quadrupole moment Q (Stone, IAEA, INDC(NDS)-0833, 2021). A site's number counts its element's sites in the structure's order.", "Spin–orbit coupling is left out, which can move the gradients at and beside Yb and Sb. In our tests it moved some heavy elements' by next to nothing, and Bi's in Bi₂Se₃ by over half.", "The remaining notes are on the crystal's structure and ground state.", "r²SCAN binds trivalent Yb too weakly, by about 0.6 eV for each Yb atom beyond its usual error, and divalent YbCl₂ by 0.4, in our tests against measurement."], "caution": "Some of these results are doubtful; see the notes after them.", "values": {"sites": {"Yb1": {"Vzz_1e21_V_per_m2": null}, "Yb2": {"Vzz_1e21_V_per_m2": null}, "Cd": {"Vzz_1e21_V_per_m2": 5.23, "asymmetry": 0.4}, "Sb1": {"Vzz_1e21_V_per_m2": -16.5, "asymmetry": 0.15, "Vzz_axis": "at 82° to its shortest bond (to Cd)", "isotope": "121Sb", "quadrupole_coupling_size_MHz": 216, "highest_NQR_line_MHz": 64.6}, "Sb2": {"Vzz_1e21_V_per_m2": 14.1, "asymmetry": 0.51, "Vzz_axis": "at 46° to its shortest bond (to Cd)", "isotope": "121Sb", "quadrupole_coupling_size_MHz": 186, "highest_NQR_line_MHz": 53.3}}}, "structure": {"cell": {"a": 4.615, "b": 17.19, "c": 6.99}, "sites": [["Yb", "4a", 0, 0.019, 0], ["Yb", "4a", 0, 0.1954, 0.3054], ["Cd", "4a", 0, 0.3988, 0.179], ["Sb", "4a", 0, 0.1812, 0.8014], ["Sb", "4a", 0, 0.4313, 0.7736]], "relaxed_in": "r²SCAN+rVV10", "starting_structure": "a calculated one from the Materials Project"}, "ground_state": {"method": "r²SCAN+rVV10", "program": "dft", "energy_above_hull_meV_per_atom": 16, "magnetic_order": "none"}, "notes_on_the_results": {"notes": ["In 10²¹ V/m², Vzz comes out as +7.32 (asymmetry 0.47) at Yb1 and +7.16 (asymmetry 0.07) at Yb2. That isn't given as a value, since the f shell may be partly filled, and this calculation can't be relied on for which of its orbitals are filled.", "By Löwdin's projections, Sb1's p orbital along the axis of Vzz holds 1.41 electrons, and the two across it 1.31 each on average; Sb2's p orbital along the axis of Vzz holds 1.26 electrons, and the two across it 1.32 each on average. These counts move charge from anions to cations, so they compare only between sites with like neighbours, and to about 0.03 electron. In our tests an imbalance of under 0.2 electron followed the gradient poorly.", "At Cd, a coarser mesh of k-points may change the gradient by up to a quarter, or by 0.04 × 10²¹ V/m² where it is small.", "The remaining notes are on the crystal's structure and ground state.", "r²SCAN puts ytterbium's filled 4f states too high, which often closes a gap. In that functional the crystal's electrons nearly fill whole bands, so the real one may well be a semiconductor.", "Spin–orbit coupling takes the ground state's density of states at the Fermi level from 0.25 to 3.37 per eV per atom. So large a change may come from a sharp peak, and is then unreliable."]}, "run_times": {"this_property": ["r²SCAN+rVV10 single point with electric field gradients, 2 runs (10 atoms): 62 s (756 k-points) and 1.8 min (1,512 k-points) on 16 vCPUs (AMD EPYC).", "r²SCAN+rVV10 single point (10 atoms, 360 k-points): 57 s on 16 vCPUs (AMD EPYC).", "Together these used 61 vCPU-minutes."]}}